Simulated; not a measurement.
{"formula": "ScAu2Sn", "space_group": "Fm-3m", "property": "plasma frequency and Fermi velocity", "method": {"name": "r²SCAN", "program": "The DFT code and BoltzTraP2 26.3.1", "known_error": "In our tests on 28 metals, its plasma frequencies missed the measured ones by 13% in the median and were mostly too high, most of all in the magnets Fe and FeSn, at 1.7 and 2.6 times the measured."}, "notes": ["BoltzTraP2 interpolated the bands from 560 irreducible k-points. The sums over the Fermi surface are at 300 K, without spin–orbit coupling. The plasma frequency is Drude's, unscreened. All electrons are taken to have one mean free path λ, which isn't calculated. Correlations that make electrons heavier are left out."], "structure": {"cell": {"a": 6.795}, "sites": [["Sc", "4a", 0, 0, 0], ["Au", "8c", 0.25, 0.25, 0.25], ["Sn", "4b", 0.5, 0.5, 0.5]], "relaxed_in": "r²SCAN", "starting_structure": "a calculated one from the Alexandria database"}, "values": {"plasma_frequency_eV": 6.31, "rms_fermi_velocity_1e5_m_per_s": 9.36, "resistivity_times_mean_free_path_1e-16_ohm_m2": 11.7}, "ground_state": {"method": "r²SCAN", "program": "dft", "energy_above_hull_meV_per_atom": 108, "magnetic_order": "none"}, "notes_on_the_results": {"notes": ["On their own k-mesh, these sums have 0.34 states per eV and atom at the Fermi level."]}, "run_times": {"this_property": ["r²SCAN single point with band energies, 7 runs (4 atoms, 8×8×8 k-mesh): from 6 s (bands at 45 k-points) to 13 s (bands at 320 k-points) on 4 vCPUs, summing to 68 s.", "BoltzTraP2, band interpolation and Boltzmann transport, 4 runs (4 atoms): from 6 s (2 bands, 45 irreducible k-points) to 11 s (3 bands, 560 irreducible k-points) on 4 vCPUs (AMD EPYC), summing to 32 s.", "Together these used 6.7 vCPU-minutes."]}}